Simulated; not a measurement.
{"material": "amorphous Si₀.₈Ti₀.₂O₁.₇₁N₀.₁₉ on GaSb", "family": "amorphous insulators on silicon, germanium and other cubic channels", "design": {"channel": "GaSb", "host": "Si", "guest": "Ti", "share": 0.2, "nitrogen": 0.1}, "what": "one periodic stack of amorphous Si₀.₈Ti₀.₂O₁.₇₁N₀.₁₉ and GaSb(001), with two interfaces", "formula": "Ga48Ti12N12O114Sb40Si48", "method": "A stack is periodic, with two abrupt interfaces on GaSb(001), and has no native oxide, interlayer, hydrogen or fixed charge. Both of the channel's faces end in Ga. The insulator has just enough extra anions to take the electrons of the faces' cut bonds. The insulator was melted and quenched between the faces by the learned potential PET-MAD, with every mass set to 25 u, under restraints that keep the channel whole, its back bonds free of anions, the anions apart and the film unpolarised. Then r²SCAN relaxed it for up to about eight steps at one k-point, with the channel's inner planes held, and lined up the two sides by the potentials at their atoms. The insulator's edges are medians over 6 cells of the glass alone, which PET-MAD quenched and r²SCAN relaxed. They are from PBE0 with 1/ε∞ of exact exchange, in one snapshot of PET-MAD's zero-point and 300 K vibrations. The channel's edges are HSE06's at r²SCAN's lattice, with the valence edge raised as spin–orbit coupling raises r²SCAN's. The code is our DFT code, but for the channel's lattice and spin–orbit shift and the glass's ε∞, which are VASP's.", "check_against_measurements": {"summary": "This method failed its check, against internal photoemission from one group on 12 channels and photoemission from seven groups on silicon. Between channels, a change in the insulator's conduction edge over the channel's valence edge was 0.68 eV off (root mean square), where 0.5 was allowed and predicting no change gives 0.70. A change of insulator was 0.69 eV off for electrons, against 0.64, and 0.87 for holes, against 0.92. Without silica, both were about twice as far off as predicting no change. Against internal photoemission, the conduction edges of insulators other than silica lay 0.5 eV too low on silicon, on average, and 0.5 eV too high on germanium. Barriers for holes were 0.7 eV too high on average, and Al₂O₃'s and HfO₂'s on silicon 0.9 to 2.3 eV too high. Nine of the alloy channels weren't compared, SiGe among them. The channel's gap, which the barrier for electrons subtracts, is unchecked, as are the density, the permittivity and the bonds.", "properties": {}}, "caveats": ["The potential feels no long-range field, and it sets where the ions near the interface end up, and so the interface's dipole. Melting eight pairs again in r²SCAN moved their mean barriers by up to 0.7 eV, and the standard errors leave that out.", "A stack has a gap if r²SCAN gives it over 0.3 eV at its one k-point. The others are averaged in, and the mean is unsound if they are the majority.", "By our own rule, a cell is partly crystallised if its cations' strongest Bragg peak is over half a perfect crystal's. Glassy ones have 0.15 to 0.4 of it, and some lie between.", "The hybrid's gaps of these glasses can miss those of real films by about 2 eV either way. Silica's is 9.9 eV against a measured 8.9 (Afanas'ev and Stesmans, 2000)."], "this_stack": {"electron_barrier_ev": 2.796, "hole_barrier_ev": 3.563, "r2scan_gap_at_one_k_point_ev": 0.737}, "mean_of_all_stacks": {"electron_barrier_ev": 2.728, "hole_barrier_ev": 3.629, "percent_with_a_gap": 70.0}, "partly_crystallised": false, "strongest_bragg_peak_of_the_cations": 0.148, "mean_atom_of_the_channel_faces": {"bonds_to_insulator_anions": 2.0, "bonds_to_insulator_cations": 0.188, "bonds_along_the_face": 0.0, "share_with_under_four_bonds": 0.125}, "largest_force_left_ev_angstrom": 0.082, "quench_ps": 13.8, "structure_from_learned_potential": {"lattice_angstrom": [[12.272, 0.0, 0.0], [0.0, 12.272, 0.0], [0.0, 0.0, 34.777]], "sites_fractional": [["Ga", 0.0179, 0.9959, 0.4218], ["Ga", 0.2335, 0.1829, 0.4432], ["Ga", 0.9592, 0.4874, 0.4262], ["Ga", 0.3144, 0.7802, 0.4448], ["Ga", 0.5062, 0.0086, 0.4276], ["Ga", 0.7929, 0.2052, 0.4503], ["Ga", 0.5145, 0.4716, 0.4455], ["Ga", 0.7422, 0.6158, 0.4619], ["Sb", 0.1286, 0.3641, 0.4039], ["Sb", 0.3746, 0.135, 0.3895], ["Sb", 0.1538, 0.8588, 0.3947], ["Sb", 0.3904, 0.6146, 0.4021], ["Sb", 0.6461, 0.3561, 0.4013], ["Sb", 0.8721, 0.1155, 0.3883], ["Sb", 0.6453, 0.8636, 0.4011], ["Sb", 0.8511, 0.6437, 0.3942], ["Ga", 0.0031, 0.255, 0.3531], ["Ga", 0.253, 0.9993, 0.35], ["Ga", 0.0046, 0.7539, 0.3529], ["Ga", 0.2494, 0.5021, 0.357], ["Ga", 0.5126, 0.2633, 0.3521], ["Ga", 0.7369, 0.9883, 0.3509], ["Ga", 0.5059, 0.7542, 0.3561], ["Ga", 0.7428, 0.4936, 0.3532], ["Sb", 0.125, 0.125, 0.3088], ["Sb", 0.375, 0.375, 0.3088], ["Sb", 0.125, 0.625, 0.3088], ["Sb", 0.375, 0.875, 0.3088], ["Sb", 0.625, 0.125, 0.3088], ["Sb", 0.875, 0.375, 0.3088], ["Sb", 0.625, 0.625, 0.3088], ["Sb", 0.875, 0.875, 0.3088], ["Ga", 0.0, 0.0, 0.2647], ["Ga", 0.25, 0.25, 0.2647], ["Ga", 0.0, 0.5, 0.2647], ["Ga", 0.25, 0.75, 0.2647], ["Ga", 0.5, 0.0, 0.2647], ["Ga", 0.75, 0.25, 0.2647], ["Ga", 0.5, 0.5, 0.2647], ["Ga", 0.75, 0.75, 0.2647], ["Sb", 0.125, 0.375, 0.2205], ["Sb", 0.375, 0.125, 0.2205], ["Sb", 0.125, 0.875, 0.2205], ["Sb", 0.375, 0.625, 0.2205], ["Sb", 0.625, 0.375, 0.2205], ["Sb", 0.875, 0.125, 0.2205], ["Sb", 0.625, 0.875, 0.2205], ["Sb", 0.875, 0.625, 0.2205], ["Ga", 0.0, 0.25, 0.1764], ["Ga", 0.25, 0.0, 0.1764], ["Ga", 0.0, 0.75, 0.1764], ["Ga", 0.25, 0.5, 0.1764], ["Ga", 0.5, 0.25, 0.1764], ["Ga", 0.75, 0.0, 0.1764], ["Ga", 0.5, 0.75, 0.1764], ["Ga", 0.75, 0.5, 0.1764], ["Sb", 0.125, 0.125, 0.1323], ["Sb", 0.375, 0.375, 0.1323], ["Sb", 0.125, 0.625, 0.1323], ["Sb", 0.375, 0.875, 0.1323], ["Sb", 0.625, 0.125, 0.1323], ["Sb", 0.875, 0.375, 0.1323], ["Sb", 0.625, 0.625, 0.1323], ["Sb", 0.875, 0.875, 0.1323], ["Ga", 0.9961, 0.0038, 0.0879], ["Ga", 0.2418, 0.2542, 0.0859], ["Ga", 0.9922, 0.5029, 0.0853], ["Ga", 0.243, 0.7579, 0.0915], ["Ga", 0.4926, 0.0069, 0.0897], ["Ga", 0.7333, 0.2695, 0.088], ["Ga", 0.4906, 0.5056, 0.0896], ["Ga", 0.7546, 0.7461, 0.0883], ["Sb", 0.1015, 0.3664, 0.0391], ["Sb", 0.3735, 0.1308, 0.0432], ["Sb", 0.1298, 0.8788, 0.044], ["Sb", 0.3527, 0.6255, 0.0486], ["Sb", 0.6062, 0.3951, 0.0414], ["Sb", 0.8643, 0.139, 0.0501], ["Sb", 0.6216, 0.8748, 0.051], ["Sb", 0.8685, 0.63, 0.0371], ["Ga", 0.9719, 0.2285, 0.9934], ["Ga", 0.2882, 0.9752, 0.001], ["Ga", 0.0229, 0.7434, 0.997], ["Ga", 0.205, 0.5229, 0.0038], ["Ga", 0.5106, 0.2418, 0.9981], ["Ga", 0.716, 0.034, 0.0138], ["Ga", 0.4807, 0.7601, 0.0128], ["Ga", 0.7273, 0.5148, 0.9916], ["O", 0.1378, 0.3254, 0.8693], ["O", 0.4395, 0.9547, 0.773], ["O", 0.269, 0.3662, 0.7533], ["O", 0.509, 0.5733, 0.6063], ["O", 0.2139, 0.1512, 0.7437], ["Ti", 0.0972, 0.1651, 0.6145], ["O", 0.7115, 0.7813, 0.6865], ["O", 0.3342, 0.3149, 0.6854], ["O", 0.0203, 0.8429, 0.9513], ["O", 0.5873, 0.0078, 0.618], ["Si", 0.8344, 0.5143, 0.6959], ["O", 0.9164, 0.8306, 0.716], ["O", 0.7022, 0.5574, 0.8022], ["Si", 0.6691, 0.9936, 0.5827], ["Si", 0.8427, 0.7674, 0.6837], ["Si", 0.4126, 0.5438, 0.5767], ["Si", 0.2429, 0.7835, 0.7711], ["N", 0.0037, 0.8472, 0.5337], ["Si", 0.2192, 0.6143, 0.8238], ["Si", 0.0532, 0.7981, 0.9072], ["O", 0.3884, 0.8611, 0.9844], ["O", 0.9899, 0.4085, 0.526], ["Si", 0.8213, 0.2716, 0.8168], ["Si", 0.0475, 0.5689, 0.9305], ["O", 0.8107, 0.5938, 0.8683], ["Ti", 0.3118, 0.1936, 0.6585], ["Ti", 0.7038, 0.8355, 0.5171], ["O", 0.3423, 0.1995, 0.8898], ["O", 0.4129, 0.9689, 0.5457], ["Si", 0.912, 0.5088, 0.5139], ["Si", 0.8023, 0.3181, 0.94], ["O", 0.0012, 0.0449, 0.5161], ["Si", 0.929, 0.9641, 0.7184], ["O", 0.7644, 0.7138, 0.5004], ["O", 0.9107, 0.3973, 0.5947], ["O", 0.4518, 0.2768, 0.9516], ["Si", 0.5915, 0.7833, 0.8539], ["O", 0.0927, 0.1089, 0.4511], ["Si", 0.0745, 0.2548, 0.8364], ["O", 0.3141, 0.8165, 0.7338], ["O", 0.4324, 0.9706, 0.6982], ["O", 0.049, 0.6257, 0.6535], ["O", 0.5285, 0.7982, 0.7285], ["N", 0.0352, 0.0148, 0.6074], ["Ti", 0.4478, 0.9172, 0.4985], ["O", 0.3673, 0.0132, 0.8424], ["Si", 0.0514, 0.3389, 0.6851], ["Si", 0.46, 0.8583, 0.9433], ["N", 0.157, 0.4442, 0.6898], ["O", 0.3171, 0.4764, 0.975], ["N", 0.2168, 0.0801, 0.5606], ["O", 0.1828, 0.8182, 0.9063], ["Si", 0.8157, 0.4878, 0.5887], ["Si", 0.9592, 0.6773, 0.6226], ["O", 0.3452, 0.962, 0.6173], ["O", 0.2438, 0.2551, 0.6131], ["O", 0.0253, 0.2268, 0.5734], ["Si", 0.7776, 0.6444, 0.8253], ["Si", 0.2258, 0.2552, 0.7731], ["Ti", 0.018, 0.6806, 0.7763], ["O", 0.6267, 0.0923, 0.8826], ["O", 0.3023, 0.1435, 0.488], ["Ti", 0.6112, 0.5054, 0.638], ["O", 0.9423, 0.2823, 0.8371], ["Ti", 0.6414, 0.0649, 0.9454], ["O", 0.8637, 0.4917, 0.4702], ["O", 0.694, 0.4491, 0.5988], ["Si", 0.272, 0.7466, 0.5403], ["N", 0.6102, 0.1289, 0.9911], ["O", 0.3254, 0.4635, 0.5989], ["O", 0.3885, 0.8228, 0.9072], ["O", 0.1344, 0.4868, 0.9126], ["Si", 0.8398, 0.0406, 0.7973], ["Si", 0.7092, 0.4665, 0.7693], ["O", 0.514, 0.2468, 0.5242], ["O", 0.9184, 0.2598, 0.9458], ["Si", 0.2134, 0.427, 0.8801], ["N", 0.3073, 0.3031, 0.5423], ["O", 0.6858, 0.1893, 0.4838], ["N", 0.9009, 0.7962, 0.6393], ["Ti", 0.2856, 0.1322, 0.8476], ["O", 0.0455, 0.0989, 0.9846], ["O", 0.3045, 0.6355, 0.9256], ["O", 0.8552, 0.9872, 0.7559], ["O", 0.8658, 0.6407, 0.6933], ["Si", 0.5154, 0.5031, 0.7081], ["O", 0.8205, 0.0047, 0.8864], ["Si", 0.2427, 0.1845, 0.5271], ["O", 0.8795, 0.0033, 0.6768], ["Si", 0.9448, 0.9844, 0.872], ["O", 0.5928, 0.4678, 0.7448], ["O", 0.5774, 0.6843, 0.8865], ["Si", 0.5836, 0.639, 0.9294], ["Si", 0.7041, 0.9918, 0.8645], ["O", 0.7744, 0.3759, 0.9801], ["Si", 0.6476, 0.2261, 0.8832], ["O", 0.5631, 0.6193, 0.6874], ["N", 0.3403, 0.4142, 0.9018], ["O", 0.3352, 0.7914, 0.5007], ["O", 0.1125, 0.29, 0.7939], ["O", 0.0495, 0.6009, 0.7326], ["O", 0.6356, 0.077, 0.5474], ["Si", 0.2847, 0.4143, 0.7105], ["O", 0.5355, 0.2931, 0.8829], ["O", 0.2746, 0.8626, 0.8061], ["O", 0.3936, 0.9131, 0.4472], ["O", 0.6075, 0.5677, 0.4673], ["O", 0.8056, 0.9422, 0.5079], ["Si", 0.2882, 0.7413, 0.8979], ["O", 0.644, 0.8854, 0.8793], ["O", 0.1634, 0.6862, 0.5251], ["O", 0.5226, 0.9689, 0.9394], ["Si", 0.2542, 0.3618, 0.5836], ["O", 0.9581, 0.9072, 0.458], ["O", 0.9575, 0.4537, 0.6858], ["Si", 0.364, 0.518, 0.9347], ["Ti", 0.081, 0.0034, 0.95], ["O", 0.5213, 0.0547, 0.4824], ["O", 0.4232, 0.385, 0.4749], ["Ti", 0.0955, 0.9603, 0.5607], ["Si", 0.5899, 0.1445, 0.5106], ["Si", 0.0651, 0.5484, 0.6907], ["O", 0.981, 0.8564, 0.8747], ["O", 0.5344, 0.4227, 0.6707], ["O", 0.8815, 0.6771, 0.7987], ["Si", 0.0389, 0.7137, 0.5383], ["O", 0.757, 0.3606, 0.7913], ["O", 0.9733, 0.6251, 0.5126], ["N", 0.483, 0.8141, 0.8306], ["O", 0.0437, 0.2815, 0.6427], ["O", 0.7945, 0.0104, 0.5979], ["Si", 0.4289, 0.887, 0.7337], ["N", 0.2239, 0.8624, 0.5637], ["O", 0.9213, 0.5333, 0.9347], ["Ti", 0.4688, 0.968, 0.6469], ["O", 0.734, 0.2491, 0.8507], ["O", 0.521, 0.82, 0.6533], ["Si", 0.3066, 0.9725, 0.5735], ["O", 0.2694, 0.6549, 0.7831], ["O", 0.4942, 0.5437, 0.9375], ["O", 0.1742, 0.1224, 0.6699], ["O", 0.0877, 0.6243, 0.8173], ["N", 0.0344, 0.2459, 0.7174], ["O", 0.0487, 0.0186, 0.7221], ["O", 0.6692, 0.8675, 0.5663], ["O", 0.1321, 0.1357, 0.8442], ["O", 0.9414, 0.0157, 0.8266], ["O", 0.0257, 0.0413, 0.9031], ["O", 0.7399, 0.4862, 0.6676], ["Si", 0.3993, 0.9072, 0.8151], ["O", 0.8105, 0.515, 0.5429], ["O", 0.2243, 0.0001, 0.9542], ["Si", 0.5795, 0.7576, 0.6881], ["O", 0.7869, 0.4055, 0.9047], ["O", 0.4316, 0.1304, 0.6497], ["O", 0.1228, 0.226, 0.5099], ["O", 0.8585, 0.5944, 0.6124], ["O", 0.8079, 0.4884, 0.7396], ["O", 0.095, 0.6121, 0.9731], ["O", 0.1098, 0.7928, 0.7664], ["O", 0.3836, 0.5056, 0.7145], ["O", 0.5676, 0.8401, 0.4953], ["O", 0.7274, 0.0025, 0.819], ["O", 0.7081, 0.2256, 0.926], ["O", 0.5367, 0.7469, 0.9573], ["O", 0.7493, 0.9857, 0.9635], ["O", 0.0348, 0.671, 0.902], ["O", 0.0294, 0.6878, 0.5837], ["Si", 0.1105, 0.1355, 0.7137], ["Si", 0.4282, 0.3495, 0.52], ["Si", 0.0138, 0.3586, 0.569], ["O", 0.9193, 0.2209, 0.479], ["O", 0.2359, 0.4927, 0.8403], ["Ti", 0.9018, 0.9552, 0.6278], ["Si", 0.9353, 0.9279, 0.5024], ["O", 0.3513, 0.6559, 0.561], ["O", 0.3115, 0.218, 0.8065], ["O", 0.4588, 0.4631, 0.5428], ["O", 0.1314, 0.4099, 0.5799], ["Si", 0.8047, 0.5369, 0.9103], ["N", 0.7085, 0.5894, 0.9421], ["Si", 0.0267, 0.1562, 0.4901], ["O", 0.831, 0.1684, 0.7888], ["O", 0.2708, 0.6935, 0.856], ["O", 0.7018, 0.7486, 0.8304], ["Si", 0.4175, 0.2952, 0.9076]]}, "structure_after_r2scan": {"lattice_angstrom": [[12.272, 0.0, 0.0], [0.0, 12.272, 0.0], [0.0, 0.0, 34.777]], "sites_fractional": [["Ga", 0.0344, 0.985, 0.422], ["Ga", 0.2431, 0.182, 0.4427], ["Ga", 0.9704, 0.4798, 0.4274], ["Ga", 0.3286, 0.769, 0.4458], ["Ga", 0.5107, 0.0025, 0.4279], ["Ga", 0.8149, 0.1737, 0.4549], ["Ga", 0.5331, 0.4567, 0.4468], ["Ga", 0.7562, 0.6025, 0.4635], ["Sb", 0.1366, 0.3609, 0.4051], ["Sb", 0.3817, 0.1296, 0.3894], ["Sb", 0.1668, 0.848, 0.3939], ["Sb", 0.4042, 0.606, 0.4031], ["Sb", 0.6549, 0.3449, 0.3991], ["Sb", 0.8843, 0.1044, 0.3895], ["Sb", 0.6504, 0.8615, 0.4009], ["Sb", 0.8593, 0.6306, 0.3951], ["Ga", 0.0053, 0.2559, 0.354], ["Ga", 0.2543, 0.999, 0.3498], ["Ga", 0.005, 0.753, 0.3534], ["Ga", 0.2547, 0.504, 0.3573], ["Ga", 0.5127, 0.2634, 0.3513], ["Ga", 0.7382, 0.9892, 0.3507], ["Ga", 0.5077, 0.7542, 0.356], ["Ga", 0.7411, 0.4914, 0.3526], ["Sb", 0.125, 0.125, 0.3088], ["Sb", 0.375, 0.375, 0.3088], ["Sb", 0.125, 0.625, 0.3088], ["Sb", 0.375, 0.875, 0.3088], ["Sb", 0.625, 0.125, 0.3088], ["Sb", 0.875, 0.375, 0.3088], ["Sb", 0.625, 0.625, 0.3088], ["Sb", 0.875, 0.875, 0.3088], ["Ga", 0.0, 0.0, 0.2647], ["Ga", 0.25, 0.25, 0.2647], ["Ga", 0.0, 0.5, 0.2647], ["Ga", 0.25, 0.75, 0.2647], ["Ga", 0.5, 0.0, 0.2647], ["Ga", 0.75, 0.25, 0.2647], ["Ga", 0.5, 0.5, 0.2647], ["Ga", 0.75, 0.75, 0.2647], ["Sb", 0.125, 0.375, 0.2205], ["Sb", 0.375, 0.125, 0.2205], ["Sb", 0.125, 0.875, 0.2205], ["Sb", 0.375, 0.625, 0.2205], ["Sb", 0.625, 0.375, 0.2205], ["Sb", 0.875, 0.125, 0.2205], ["Sb", 0.625, 0.875, 0.2205], ["Sb", 0.875, 0.625, 0.2205], ["Ga", 0.0, 0.25, 0.1764], ["Ga", 0.25, 0.0, 0.1764], ["Ga", 0.0, 0.75, 0.1764], ["Ga", 0.25, 0.5, 0.1764], ["Ga", 0.5, 0.25, 0.1764], ["Ga", 0.75, 0.0, 0.1764], ["Ga", 0.5, 0.75, 0.1764], ["Ga", 0.75, 0.5, 0.1764], ["Sb", 0.125, 0.125, 0.1323], ["Sb", 0.375, 0.375, 0.1323], ["Sb", 0.125, 0.625, 0.1323], ["Sb", 0.375, 0.875, 0.1323], ["Sb", 0.625, 0.125, 0.1323], ["Sb", 0.875, 0.375, 0.1323], ["Sb", 0.625, 0.625, 0.1323], ["Sb", 0.875, 0.875, 0.1323], ["Ga", 0.9982, 0.0031, 0.088], ["Ga", 0.243, 0.2527, 0.0856], ["Ga", 0.994, 0.5017, 0.085], ["Ga", 0.2438, 0.7578, 0.0914], ["Ga", 0.4932, 0.0061, 0.0896], ["Ga", 0.7351, 0.269, 0.0881], ["Ga", 0.4925, 0.5036, 0.0893], ["Ga", 0.7567, 0.7448, 0.0885], ["Sb", 0.1049, 0.3661, 0.0386], ["Sb", 0.3766, 0.1308, 0.0423], ["Sb", 0.1337, 0.88, 0.0434], ["Sb", 0.3552, 0.6253, 0.0488], ["Sb", 0.6097, 0.3941, 0.0408], ["Sb", 0.8679, 0.1387, 0.0502], ["Sb", 0.6239, 0.8738, 0.0512], ["Sb", 0.8736, 0.6308, 0.0368], ["Ga", 0.979, 0.2262, 0.994], ["Ga", 0.2924, 0.9734, 0.0004], ["Ga", 0.0306, 0.7426, 0.9968], ["Ga", 0.2139, 0.5209, 0.0038], ["Ga", 0.5171, 0.2391, 0.9979], ["Ga", 0.7208, 0.0312, 0.0148], ["Ga", 0.4842, 0.758, 0.0133], ["Ga", 0.7369, 0.5123, 0.9921], ["O", 0.1504, 0.3219, 0.8705], ["O", 0.4541, 0.9497, 0.7728], ["O", 0.2892, 0.356, 0.7532], ["O", 0.5278, 0.5587, 0.6079], ["O", 0.2298, 0.1429, 0.7456], ["Ti", 0.1114, 0.157, 0.6176], ["O", 0.7287, 0.7709, 0.6869], ["O", 0.3511, 0.305, 0.6849], ["O", 0.0314, 0.8435, 0.951], ["O", 0.6078, 0.9978, 0.6177], ["Si", 0.8528, 0.5079, 0.6987], ["O", 0.9298, 0.8262, 0.7175], ["O", 0.7168, 0.5592, 0.802], ["Si", 0.6894, 0.9796, 0.5825], ["Si", 0.8604, 0.7591, 0.6851], ["Si", 0.4319, 0.5275, 0.5781], ["Si", 0.2577, 0.7788, 0.7712], ["N", 0.026, 0.8324, 0.5351], ["Si", 0.2344, 0.61, 0.8243], ["Si", 0.0636, 0.7967, 0.9071], ["O", 0.3941, 0.8589, 0.9844], ["O", 0.0042, 0.3941, 0.5263], ["Si", 0.8356, 0.2681, 0.8182], ["Si", 0.0567, 0.5676, 0.9305], ["O", 0.8239, 0.5896, 0.8687], ["Ti", 0.3311, 0.1808, 0.6595], ["Ti", 0.7249, 0.8227, 0.5175], ["O", 0.3558, 0.197, 0.8899], ["O", 0.4384, 0.9485, 0.5467], ["Si", 0.9292, 0.4979, 0.5153], ["Si", 0.81, 0.3153, 0.9408], ["O", 0.0268, 0.0276, 0.5177], ["Si", 0.944, 0.9593, 0.7191], ["O", 0.7845, 0.6996, 0.5021], ["O", 0.9322, 0.3872, 0.5961], ["O", 0.4653, 0.2771, 0.9509], ["Si", 0.6046, 0.7801, 0.8543], ["O", 0.1064, 0.1007, 0.4514], ["Si", 0.0903, 0.2514, 0.8368], ["O", 0.3303, 0.81, 0.7339], ["O", 0.4477, 0.9635, 0.6979], ["O", 0.068, 0.6164, 0.6556], ["O", 0.5457, 0.7931, 0.7287], ["N", 0.0569, 0.0024, 0.6079], ["Ti", 0.4688, 0.8989, 0.499], ["O", 0.3834, 0.0074, 0.8427], ["Si", 0.0676, 0.3309, 0.6872], ["Si", 0.4691, 0.856, 0.944], ["N", 0.1739, 0.434, 0.6909], ["O", 0.3267, 0.4728, 0.9755], ["N", 0.241, 0.0618, 0.5581], ["O", 0.1938, 0.8118, 0.9062], ["Si", 0.8368, 0.4772, 0.5908], ["Si", 0.9788, 0.6663, 0.6243], ["O", 0.3648, 0.9556, 0.6176], ["O", 0.2576, 0.2395, 0.6137], ["O", 0.0426, 0.2143, 0.5751], ["Si", 0.7929, 0.6432, 0.8262], ["Si", 0.2432, 0.2483, 0.7742], ["Ti", 0.0342, 0.6753, 0.7772], ["O", 0.637, 0.0896, 0.8828], ["O", 0.3177, 0.1385, 0.4858], ["Ti", 0.6314, 0.4932, 0.6394], ["O", 0.9581, 0.2784, 0.8371], ["Ti", 0.6508, 0.063, 0.946], ["O", 0.8784, 0.4825, 0.4719], ["O", 0.7163, 0.435, 0.6015], ["Si", 0.2939, 0.7314, 0.5419], ["N", 0.6179, 0.1273, 0.9918], ["O", 0.3441, 0.4468, 0.6001], ["O", 0.3997, 0.8204, 0.9074], ["O", 0.146, 0.4892, 0.9116], ["Si", 0.8502, 0.0397, 0.797], ["Si", 0.724, 0.4631, 0.7711], ["O", 0.5309, 0.231, 0.5257], ["O", 0.9255, 0.2557, 0.9462], ["Si", 0.2253, 0.4251, 0.8802], ["N", 0.3261, 0.288, 0.5432], ["O", 0.6967, 0.1807, 0.4832], ["N", 0.9208, 0.7858, 0.6408], ["Ti", 0.3007, 0.1263, 0.8482], ["O", 0.053, 0.0964, 0.9859], ["O", 0.3163, 0.6336, 0.927], ["O", 0.8668, 0.9869, 0.7554], ["O", 0.8862, 0.6339, 0.6969], ["Si", 0.5322, 0.4957, 0.7093], ["O", 0.8306, 0.0007, 0.8864], ["Si", 0.2622, 0.1708, 0.5266], ["O", 0.9001, 0.997, 0.6764], ["Si", 0.9551, 0.9834, 0.8718], ["O", 0.6084, 0.4625, 0.7464], ["O", 0.5895, 0.6822, 0.8873], ["Si", 0.5945, 0.6372, 0.9301], ["Si", 0.7142, 0.9896, 0.8644], ["O", 0.7826, 0.3726, 0.981], ["Si", 0.6592, 0.223, 0.8835], ["O", 0.5776, 0.612, 0.6887], ["N", 0.3517, 0.4128, 0.9022], ["O", 0.3574, 0.7746, 0.502], ["O", 0.1312, 0.2883, 0.7947], ["O", 0.0716, 0.5914, 0.7348], ["O", 0.6561, 0.0608, 0.5465], ["Si", 0.3024, 0.4042, 0.7105], ["O", 0.5481, 0.2917, 0.8821], ["O", 0.289, 0.8584, 0.806], ["O", 0.4048, 0.9026, 0.4492], ["O", 0.6238, 0.5505, 0.4708], ["O", 0.8284, 0.9292, 0.5093], ["Si", 0.3008, 0.7373, 0.8984], ["O", 0.653, 0.8843, 0.8796], ["O", 0.1849, 0.671, 0.5268], ["O", 0.5322, 0.9663, 0.9407], ["Si", 0.2719, 0.3465, 0.5841], ["O", 0.9783, 0.896, 0.459], ["O", 0.9749, 0.4459, 0.6884], ["Si", 0.3753, 0.5154, 0.9355], ["Ti", 0.0887, 0.0043, 0.95], ["O", 0.5349, 0.0415, 0.4831], ["O", 0.4412, 0.3713, 0.4764], ["Ti", 0.119, 0.9469, 0.5615], ["Si", 0.6048, 0.1296, 0.5108], ["Si", 0.0838, 0.5397, 0.6928], ["O", 0.9945, 0.8566, 0.8741], ["O", 0.5546, 0.4129, 0.6729], ["O", 0.8977, 0.6746, 0.7998], ["Si", 0.0606, 0.6988, 0.5399], ["O", 0.7673, 0.3598, 0.7955], ["O", 0.995, 0.6116, 0.5136], ["N", 0.4966, 0.8076, 0.8302], ["O", 0.0578, 0.2732, 0.6448], ["O", 0.8151, 0.9956, 0.5974], ["Si", 0.445, 0.8807, 0.7338], ["N", 0.2466, 0.8468, 0.5653], ["O", 0.9321, 0.5272, 0.9352], ["Ti", 0.4885, 0.959, 0.6469], ["O", 0.7526, 0.2403, 0.8529], ["O", 0.5385, 0.8113, 0.6537], ["Si", 0.3297, 0.9576, 0.5731], ["O", 0.2839, 0.6504, 0.7834], ["O", 0.5055, 0.5415, 0.9387], ["O", 0.1903, 0.1129, 0.6715], ["O", 0.1028, 0.6239, 0.819], ["N", 0.0501, 0.2366, 0.7189], ["O", 0.0648, 0.0102, 0.724], ["O", 0.687, 0.8529, 0.5667], ["O", 0.1474, 0.132, 0.844], ["O", 0.9517, 0.0155, 0.8264], ["O", 0.0336, 0.0426, 0.9031], ["O", 0.757, 0.4835, 0.6704], ["Si", 0.4145, 0.9019, 0.8152], ["O", 0.8307, 0.5076, 0.5454], ["O", 0.2324, 0.0007, 0.9532], ["Si", 0.5966, 0.7492, 0.6888], ["O", 0.7951, 0.4028, 0.9056], ["O", 0.4537, 0.1236, 0.6504], ["O", 0.1402, 0.213, 0.5116], ["O", 0.8772, 0.583, 0.6154], ["O", 0.8254, 0.4783, 0.742], ["O", 0.1033, 0.6107, 0.9732], ["O", 0.1248, 0.788, 0.7661], ["O", 0.4, 0.4967, 0.7146], ["O", 0.5918, 0.8268, 0.4932], ["O", 0.7382, 0.0009, 0.8188], ["O", 0.7151, 0.2239, 0.9271], ["O", 0.5455, 0.7447, 0.9581], ["O", 0.7579, 0.9847, 0.9645], ["O", 0.0387, 0.6706, 0.9028], ["O", 0.0486, 0.6724, 0.5852], ["Si", 0.1271, 0.1268, 0.7154], ["Si", 0.4466, 0.3349, 0.5211], ["Si", 0.0316, 0.3456, 0.5692], ["O", 0.9337, 0.2001, 0.4847], ["O", 0.2486, 0.4871, 0.8397], ["Ti", 0.9232, 0.9441, 0.6281], ["Si", 0.9584, 0.9123, 0.5037], ["O", 0.3722, 0.6398, 0.5624], ["O", 0.3296, 0.2122, 0.8074], ["O", 0.4791, 0.4466, 0.5447], ["O", 0.1502, 0.3963, 0.5793], ["Si", 0.8152, 0.534, 0.9109], ["N", 0.7196, 0.5874, 0.9427], ["Si", 0.0464, 0.1404, 0.4921], ["O", 0.8419, 0.1679, 0.7888], ["O", 0.2874, 0.6871, 0.8567], ["O", 0.7183, 0.7478, 0.8322], ["Si", 0.4302, 0.2942, 0.907]]}, "definitions": "The barrier for holes is the channel's valence edge less the insulator's, and that for electrons is the insulator's conduction edge less the channel's. By our own rule, the glass's valence edge passes over one filled level for every 20 anions, which in oxides usually puts it 0.2 to 0.7 eV under the highest, and with nitrogen can put it further. Its conduction edge passes over up to as many empty levels that are spread over fewer than ten atoms.", "run_times": ["r²SCAN and HSE06 on the channel's crystal in our DFT code (8 atoms): 64 s on 16 vCPUs (AMD EPYC).", "melt, quench and vibrations of the glass with PET-MAD, 6 runs (116 atoms): 2,561 to 2,648 s each on 4 vCPUs (AMD EPYC).", "r²SCAN relaxation of the glass in our DFT code, 6 runs (116 atoms): 139 to 370 s each on 16 vCPUs (Intel Xeon).", "levels of the glass in our DFT code, once with HSE06 and twice with dielectric-dependent PBE0, 6 runs (116 atoms): 276 to 743 s each on 16 vCPUs (Intel Xeon).", "melt and quench of the insulator on the channel with PET-MAD, 10 runs (274 atoms): 931 to 1,778 s each on 16 vCPUs (AMD EPYC, Intel Xeon).", "r²SCAN relaxation of the stack in our DFT code, 10 runs (274 atoms): 431 to 976 s each on 16 vCPUs (AMD EPYC, Intel Xeon)."]}